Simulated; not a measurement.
{"series": "H that leaves one passivated site, to end in a back bond (at H113, a dangling bond on Si, backed by two Si and one O) in a stack of HfO₂ on Si(001), by the charge", "what_changes": "the charge", "about": "These values are gathered from the members' own records, and the series may have further members that aren't given here. A pair of members is compared in the methods that have both. The methods disagree on it if two put it in opposite orders, each by more than any stated margin, and it's otherwise too close to tell if one is within that margin. Signs are counted likewise. A percentage is null where the mean size is within the margin. Agreement between methods doesn't show that they're right.", "quantities": [{"quantity": "the barrier from the start, in eV", "methods_and_checks": [{"for": ["−1"], "about": "Plane-wave PAW DFT, with waves that fade out about a cutoff of 510 eV and end at 561, the one k-point (¼, ¼, ¼) and 0.01 eV of Gaussian smearing. A learned potential proposed each route, and r²SCAN and HSE06 each relaxed its ends and its elastic band, unless a member's note says otherwise. The other hybrids are single points on HSE06's path, and the other functionals on r²SCAN's. Each member has its own lowest route, so the partner atoms can differ, as well as what the series changes. A route has a start and an end. Each is this route's own local minimum, with the reactants or the products side by side, and their lowest form can lie well under it. Against 10 measured activation energies of H₂'s reaction with dangling bonds and of the H's loss, with zero-point terms, HSE06 was 0.35 eV off on average (16% of their size). That missed our marks, but beat predicting no change between like cases. The others' mean misses were: HISS 0.36 eV (17%), r²SCAN 0.39 eV (18%). At the Si and Ge of a channel, its barriers counted from H₂ in the gas were on average 0.33 eV too low (21%), and its energies to free an H atom 0.48 eV too high (18%). Some of the measured barriers count from H₂ dissolved in the oxide, which could move that first error by 0.1 eV (6%) either way. Those are all in Si, SiGe, SiC or SiO₂, and no other material's, passivant's or step's energy was checked. For HfO₂ on Si(001), the HSE06 barrier for holes from Si into amorphous HfO₂, as a mean over its interfaces, is 0.20 eV (8%) under the median of 6 laboratories' measurements, which span 0.6 eV. For HfO₂ on Si(001), the HSE06 barrier for electrons from the valence edge of Si into amorphous HfO₂, as a mean over its interfaces, is 0.07 eV (2%) under one laboratory's measurement. "}, {"for": ["no added charge"], "about": "Plane-wave PAW DFT, with waves that fade out about a cutoff of 510 eV and end at 561, the one k-point (¼, ¼, ¼) and 0.01 eV of Gaussian smearing. A learned potential proposed each route, and r²SCAN and HSE06 each relaxed its ends and its elastic band, unless a member's note says otherwise. The other hybrids are single points on HSE06's path, and the other functionals on r²SCAN's. Each member has its own lowest route, so the partner atoms can differ, as well as what the series changes. A route has a start and an end. Each is this route's own local minimum, with the reactants or the products side by side, and their lowest form can lie well under it. Against 10 measured activation energies of H₂'s reaction with dangling bonds and of the H's loss, with zero-point terms, HSE06 was 0.35 eV off on average (16% of their size). That missed our marks, but beat predicting no change between like cases. The others' mean misses were: HISS 0.36 eV (17%), r²SCAN 0.39 eV (18%). At the Si and Ge of a channel, its barriers counted from H₂ in the gas were on average 0.33 eV too low (21%), and its energies to free an H atom 0.48 eV too high (18%). Some of the measured barriers count from H₂ dissolved in the oxide, which could move that first error by 0.1 eV (6%) either way. Those are all in Si, SiGe, SiC or SiO₂, and no other material's, passivant's or step's energy was checked."}], "members": [{"member": "−1", "note": "It breaks Si94–Si102. It forms Si94–H238. The hybrids' values are single points on r²SCAN's path. In HSE06, HISS and r²SCAN throughout the step a carrier stays in the stack's own bands, or on atoms further from the site, so the reacting atoms have another charge than the cell's, and the energies have no correction.", "HSE06": 1.96, "HISS": 2.16, "r²SCAN": 1.85}, {"member": "no added charge", "note": "It breaks Si94–Si102. It forms Si94–H238.", "HSE06": 1.94, "HISS": 2.15, "r²SCAN": 1.83, "RPBE": 1.71}], "agreement": {"margin": 0.05, "all methods": {"on_each_member's_sign": {"agree": 2, "disagree": 0}, "on_each_pair's_order": {"agree": 0, "disagree": 0, "too_close_to_tell": 1}}, "HISS against HSE06": {"on_each_member's_sign": {"agree": 2, "disagree": 0}, "on_each_pair's_order": {"agree": 0, "disagree": 0, "too_close_to_tell": 1}, "mean_difference": 0.205, "mean_absolute_difference_as_percent_of_the_mean_size": 10.5, "mean_absolute_difference_in_changes_between_members_as_percent_of_their_mean_size": null}, "r²SCAN against HSE06": {"on_each_member's_sign": {"agree": 2, "disagree": 0}, "on_each_pair's_order": {"agree": 0, "disagree": 0, "too_close_to_tell": 1}, "mean_difference": -0.11, "mean_absolute_difference_as_percent_of_the_mean_size": 5.6, "mean_absolute_difference_in_changes_between_members_as_percent_of_their_mean_size": null}}}, {"quantity": "the reverse barrier, in eV", "methods_and_checks": [{"for": ["−1"], "about": "Plane-wave PAW DFT, with waves that fade out about a cutoff of 510 eV and end at 561, the one k-point (¼, ¼, ¼) and 0.01 eV of Gaussian smearing. A learned potential proposed each route, and r²SCAN and HSE06 each relaxed its ends and its elastic band, unless a member's note says otherwise. The other hybrids are single points on HSE06's path, and the other functionals on r²SCAN's. Each member has its own lowest route, so the partner atoms can differ, as well as what the series changes. A route has a start and an end. Each is this route's own local minimum, with the reactants or the products side by side, and their lowest form can lie well under it. Against 10 measured activation energies of H₂'s reaction with dangling bonds and of the H's loss, with zero-point terms, HSE06 was 0.35 eV off on average (16% of their size). That missed our marks, but beat predicting no change between like cases. The others' mean misses were: HISS 0.36 eV (17%), r²SCAN 0.39 eV (18%). At the Si and Ge of a channel, its barriers counted from H₂ in the gas were on average 0.33 eV too low (21%), and its energies to free an H atom 0.48 eV too high (18%). Some of the measured barriers count from H₂ dissolved in the oxide, which could move that first error by 0.1 eV (6%) either way. Those are all in Si, SiGe, SiC or SiO₂, and no other material's, passivant's or step's energy was checked. For HfO₂ on Si(001), the HSE06 barrier for holes from Si into amorphous HfO₂, as a mean over its interfaces, is 0.20 eV (8%) under the median of 6 laboratories' measurements, which span 0.6 eV. For HfO₂ on Si(001), the HSE06 barrier for electrons from the valence edge of Si into amorphous HfO₂, as a mean over its interfaces, is 0.07 eV (2%) under one laboratory's measurement. "}, {"for": ["no added charge"], "about": "Plane-wave PAW DFT, with waves that fade out about a cutoff of 510 eV and end at 561, the one k-point (¼, ¼, ¼) and 0.01 eV of Gaussian smearing. A learned potential proposed each route, and r²SCAN and HSE06 each relaxed its ends and its elastic band, unless a member's note says otherwise. The other hybrids are single points on HSE06's path, and the other functionals on r²SCAN's. Each member has its own lowest route, so the partner atoms can differ, as well as what the series changes. A route has a start and an end. Each is this route's own local minimum, with the reactants or the products side by side, and their lowest form can lie well under it. Against 10 measured activation energies of H₂'s reaction with dangling bonds and of the H's loss, with zero-point terms, HSE06 was 0.35 eV off on average (16% of their size). That missed our marks, but beat predicting no change between like cases. The others' mean misses were: HISS 0.36 eV (17%), r²SCAN 0.39 eV (18%). At the Si and Ge of a channel, its barriers counted from H₂ in the gas were on average 0.33 eV too low (21%), and its energies to free an H atom 0.48 eV too high (18%). Some of the measured barriers count from H₂ dissolved in the oxide, which could move that first error by 0.1 eV (6%) either way. Those are all in Si, SiGe, SiC or SiO₂, and no other material's, passivant's or step's energy was checked."}], "members": [{"member": "−1", "note": "It breaks Si94–Si102. It forms Si94–H238. The hybrids' values are single points on r²SCAN's path. In HSE06, HISS and r²SCAN throughout the step a carrier stays in the stack's own bands, or on atoms further from the site, so the reacting atoms have another charge than the cell's, and the energies have no correction.", "HSE06": 0.07, "HISS": 0.12, "r²SCAN": 0.05}, {"member": "no added charge", "note": "It breaks Si94–Si102. It forms Si94–H238.", "HSE06": 0.07, "HISS": 0.12, "r²SCAN": 0.04, "RPBE": 0.03}], "agreement": {"margin": 0.05, "all methods": {"on_each_member's_sign": {"agree": 0, "disagree": 0, "too_close_to_tell": 2}, "on_each_pair's_order": {"agree": 0, "disagree": 0, "too_close_to_tell": 1}}, "HISS against HSE06": {"on_each_member's_sign": {"agree": 2, "disagree": 0}, "on_each_pair's_order": {"agree": 0, "disagree": 0, "too_close_to_tell": 1}, "mean_difference": 0.05, "mean_absolute_difference_as_percent_of_the_mean_size": 71.4, "mean_absolute_difference_in_changes_between_members_as_percent_of_their_mean_size": null}, "r²SCAN against HSE06": {"on_each_member's_sign": {"agree": 0, "disagree": 0, "too_close_to_tell": 2}, "on_each_pair's_order": {"agree": 0, "disagree": 0, "too_close_to_tell": 1}, "mean_difference": -0.025, "mean_absolute_difference_as_percent_of_the_mean_size": 35.7, "mean_absolute_difference_in_changes_between_members_as_percent_of_their_mean_size": null}}}, {"quantity": "the reaction energy, in eV", "methods_and_checks": [{"for": ["−1"], "about": "Plane-wave PAW DFT, with waves that fade out about a cutoff of 510 eV and end at 561, the one k-point (¼, ¼, ¼) and 0.01 eV of Gaussian smearing. A learned potential proposed each route, and r²SCAN and HSE06 each relaxed its ends and its elastic band, unless a member's note says otherwise. The other hybrids are single points on HSE06's path, and the other functionals on r²SCAN's. Each member has its own lowest route, so the partner atoms can differ, as well as what the series changes. A route has a start and an end. Each is this route's own local minimum, with the reactants or the products side by side, and their lowest form can lie well under it. Against 10 measured activation energies of H₂'s reaction with dangling bonds and of the H's loss, with zero-point terms, HSE06 was 0.35 eV off on average (16% of their size). That missed our marks, but beat predicting no change between like cases. The others' mean misses were: HISS 0.36 eV (17%), r²SCAN 0.39 eV (18%). At the Si and Ge of a channel, its barriers counted from H₂ in the gas were on average 0.33 eV too low (21%), and its energies to free an H atom 0.48 eV too high (18%). Some of the measured barriers count from H₂ dissolved in the oxide, which could move that first error by 0.1 eV (6%) either way. Those are all in Si, SiGe, SiC or SiO₂, and no other material's, passivant's or step's energy was checked. For HfO₂ on Si(001), the HSE06 barrier for holes from Si into amorphous HfO₂, as a mean over its interfaces, is 0.20 eV (8%) under the median of 6 laboratories' measurements, which span 0.6 eV. For HfO₂ on Si(001), the HSE06 barrier for electrons from the valence edge of Si into amorphous HfO₂, as a mean over its interfaces, is 0.07 eV (2%) under one laboratory's measurement. "}, {"for": ["no added charge"], "about": "Plane-wave PAW DFT, with waves that fade out about a cutoff of 510 eV and end at 561, the one k-point (¼, ¼, ¼) and 0.01 eV of Gaussian smearing. A learned potential proposed each route, and r²SCAN and HSE06 each relaxed its ends and its elastic band, unless a member's note says otherwise. The other hybrids are single points on HSE06's path, and the other functionals on r²SCAN's. Each member has its own lowest route, so the partner atoms can differ, as well as what the series changes. A route has a start and an end. Each is this route's own local minimum, with the reactants or the products side by side, and their lowest form can lie well under it. Against 10 measured activation energies of H₂'s reaction with dangling bonds and of the H's loss, with zero-point terms, HSE06 was 0.35 eV off on average (16% of their size). That missed our marks, but beat predicting no change between like cases. The others' mean misses were: HISS 0.36 eV (17%), r²SCAN 0.39 eV (18%). At the Si and Ge of a channel, its barriers counted from H₂ in the gas were on average 0.33 eV too low (21%), and its energies to free an H atom 0.48 eV too high (18%). Some of the measured barriers count from H₂ dissolved in the oxide, which could move that first error by 0.1 eV (6%) either way. Those are all in Si, SiGe, SiC or SiO₂, and no other material's, passivant's or step's energy was checked."}], "members": [{"member": "−1", "note": "It breaks Si94–Si102. It forms Si94–H238. The hybrids' values are single points on r²SCAN's path. In HSE06, HISS and r²SCAN throughout the step a carrier stays in the stack's own bands, or on atoms further from the site, so the reacting atoms have another charge than the cell's, and the energies have no correction.", "HSE06": 1.88, "HISS": 2.04, "r²SCAN": 1.8}, {"member": "no added charge", "note": "It breaks Si94–Si102. It forms Si94–H238.", "HSE06": 1.87, "HISS": 2.03, "r²SCAN": 1.79, "RPBE": 1.68}], "agreement": {"margin": 0.05, "all methods": {"on_each_member's_sign": {"agree": 2, "disagree": 0}, "on_each_pair's_order": {"agree": 0, "disagree": 0, "too_close_to_tell": 1}}, "HISS against HSE06": {"on_each_member's_sign": {"agree": 2, "disagree": 0}, "on_each_pair's_order": {"agree": 0, "disagree": 0, "too_close_to_tell": 1}, "mean_difference": 0.16, "mean_absolute_difference_as_percent_of_the_mean_size": 8.5, "mean_absolute_difference_in_changes_between_members_as_percent_of_their_mean_size": null}, "r²SCAN against HSE06": {"on_each_member's_sign": {"agree": 2, "disagree": 0}, "on_each_pair's_order": {"agree": 0, "disagree": 0, "too_close_to_tell": 1}, "mean_difference": -0.08, "mean_absolute_difference_as_percent_of_the_mean_size": 4.3, "mean_absolute_difference_in_changes_between_members_as_percent_of_their_mean_size": null}}}]}